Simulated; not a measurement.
{"formula": "Fe4O5", "space_group": "Cmcm", "property": "lattice thermal conductivity", "of": {"temperature_K": 600}, "method": {"name": "the phonons' Boltzmann equation with three-phonon, four-phonon and isotope scattering but none by spins, and wave-like tunnelling between branches, on forces from r²SCAN+U", "program": "The DFT code, phono3py 4.13 and FourPhonon 1.3, with our own scripts for the force constants", "known_error": "Our test against measurement left out runs that failed such a check."}, "notes": ["Those differ slightly, which adds to the error of any difference between the runs, and can by itself fail a check.", "An element's sites are numbered in the order in which the structure lists them.", "Wavevectors q are in the reciprocal axes of the conventional cell.", "The remaining notes are on the crystal's structure and ground state.", "In our tests on oxides, the gap in r²SCAN with a U missed measured ones by 0.5 eV on average, and was about as often too wide as too narrow.", "r²SCAN+U can choose the wrong magnetic order, or give one to a crystal that really has none."], "caution": "Some of these results are doubtful; see the notes after them.", "values": {"conductivity_W_per_m_K": null}, "structure": {"cell": {"a": 2.885, "b": 9.946, "c": 12.593}, "sites": [["Fe", "4a", 0, 0, 0], ["Fe", "4c", 0, 0.4944, 0.25], ["Fe", "8f", 0, 0.2625, 0.6156], ["O", "4c", 0, 0.8458, 0.25], ["O", "8f", 0, 0.0793, 0.1484], ["O", "8f", 0, 0.3654, 0.0358]], "relaxed_in": "r²SCAN+U (U = 2.5 eV on Fe)", "starting_structure": "a measured one from the Crystallography Open Database"}, "ground_state": {"method": "r²SCAN+U", "program": "dft", "energy_above_hull_meV_per_atom": 68, "magnetic_order": "antiferromagnetic", "kind_of_order_is_decided_in_this_method": false}, "notes_on_the_results": {"notes": ["The conductivity isn't settled, since the fitted force constants miss the cubic forces by 27.2%, where the limit is 25%. That is a failure of the fit, which in a magnet or a metal can come of the electrons changing their state as the atoms move.", "The solution itself came to 3.39 W/(m K), as a mean over directions. That and the figures below may be far off, and count as no values. The force constants were fitted to the forces in 40 randomly displaced supercells, with Born charges found by perturbation theory with PBEsol+U, on the crystal as relaxed in that, with a U of 3.5 eV on Fe.", "By direction, the solution came to 4.33 W/(m K) along a, 2.97 along b and 2.86 along c.", "The forces are those of the antiferromagnetic state that was calculated, at 0 K. Its spins or orbitals then have less symmetry than the crystal, so the fit averages the force constants over their domains, and misses the harmonic forces by 0.6%. Heat that the spins carry is left out, and so is their scattering of phonons. That scattering would lower the lattice's part, above all where the spins are disordered. In our test at 300 K, MnF₂, MnO and MnTe, and NiO and Fe₂O₃ with a U, came out at 0.7 to 1.4 times their measured conductivities, but Cr₂O₃ at 3.4 times.", "The heat capacity is 3.90 MJ/(m³ K). In displacements as large as classical thermal motion's, the cubic forces are 25% of the harmonic ones. The strongest bonds set that figure, which says little of a loosely held atom. Over all the modes, most of which carry little heat, the phonons' widths are on average 7.1% of their frequencies. Four-phonon collisions make 11% of the scattering of those that carry the heat.", "Half of the heat is carried by phonons below 95 cm⁻¹, and nine tenths below 280, in a spectrum that reaches 601. Half is carried by free paths of over 5.6 nm, in modes that hold 1.3% of the heat capacity. Half is carried by phonons that are faster than 3.4 km/s, and half by those that live longer than 1.4 ps. These medians follow whichever modes still carry the heat, so more scattering can raise them.", "By frequency, in steps of 50 cm⁻¹ from zero, the shares of the heat are 15, 37, 16, 12, 7, 3 and 5%, with 4% above 350. By branch, counted from the lowest at each wavevector, the first 6 carry 11, 18, 13, 8, 12 and 2%, and the other 48 together 36%.", "These are the 8 modes with the largest shares of the heat on this mesh of 390 wavevectors, each with its number of equivalent wavevectors, its frequency, speed and lifetime, and their joint share: branch 5 at q = (0, 0, 1/3), ×2, 64 cm⁻¹, 6.7 km/s, 10 ps, 4.8%; branch 3 at q = (0, 1/5, 0), ×2, 48 cm⁻¹, 7.0 km/s, 14 ps, 4.4%; branch 3 at q = (1/13, 0, 0), ×2, 71 cm⁻¹, 7.7 km/s, 6.8 ps, 4.0%; branch 5 at q = (0, 1/5, 1/3), ×4, 77 cm⁻¹, 6.7 km/s, 4.0 ps, 2.8%; branch 2 at q = (1/13, 1/5, 1/3), ×8, 57 cm⁻¹, 3.9 km/s, 5.0 ps, 2.1%; branch 2 at q = (0, 1/5, 1/3), ×4, 42 cm⁻¹, 3.7 km/s, 8.8 ps, 1.9%; branch 2 at q = (1/13, 0, 1/3), ×4, 51 cm⁻¹, 4.0 km/s, 7.5 ps, 1.9%; branch 2 at q = (1/13, 1/5, 0), ×4, 43 cm⁻¹, 3.8 km/s, 8.1 ps, 1.8%. The modes nearest Γ also stand for the longer waves that the mesh misses, so their shares, and those of the lowest frequencies, depend on the mesh.", "It would be 10% higher without four-phonon scattering, the same with one isotope of each element, and 1% lower by relaxation times, which treat every collision as resisting the flow. Tunnelling between modes gives 27% of it, or 0.90 W/(m K), which is left out of the shares of the heat above. Our own correction for the longest sound waves, which phono3py's mesh samples poorly, gives 9% of the conductivity. In grains of 100 nm, whose walls scatter every phonon, it is 3.05 W/(m K), or 90% as much. Of the heat in those grains, tunnelling aside, half is carried below 109 cm⁻¹ and nine tenths below 303, and the lowest three branches carry 39%. With the bulk crystal's tunnelling, the conductivity within such a grain is 4.03 W/(m K) along a, 2.61 along b and 2.51 along c. Tunnelling isn't calculated again for the mean values without four-phonon scattering, with one isotope of each element and in grains, but is held at 0.90 W/(m K).", "By the fitted force constants, the lowest optical mode at Γ is 45 cm⁻¹, moving the atoms mostly along a, with 74% of its kinetic energy on Fe (49% on Fe3 and 25% on Fe1) and 26% on O (14% on O3 and 12% on O2); and the lowest mode of the waves that double the cell, at q = (0, 0, 1/2), is 28 cm⁻¹, moving the atoms mostly along a, with 74% of its kinetic energy on Fe (40% on Fe3 and 20% on Fe1) and 26% on O (11% on O3 and 11% on O2). Under 40 cm⁻¹ the fit can be off by tens of cm⁻¹, and can hide a weak instability.", "At 600 K its phonons are strongly damped. Heat then also shifts their frequencies, which is left out, and can change the value by a third or more.", "A separate calculation of its harmonic spectrum, by frozen waves, found no imaginary mode at its own wavevectors.", "The remaining notes are on the crystal's structure and ground state.", "An atom of Fe has a shortest bond of 2.03 Å, against 2.20 in the starting structure.", "The lowest calculated mixture of competing phases rests on the fitted energy of Fe, with which that metal's compounds are usually off by 0.1 eV for each of its atoms, and seldom by over 0.3. Alloys and other metal-rich compounds of Fe are left out in r²SCAN+U, and one of them might lower the mixture.", "The magnetic order is undecided, since the lowest states are too close to rank with confidence.", "In its magnetic order, a distortion shifts atoms by up to 0.03 Å, which is averaged out in the structure that is given."]}, "run_times": {"this_property": ["Drawing of randomly displaced supercells: 2 s on 4 vCPUs (AMD EPYC).", "r²SCAN+U single point, 43 runs (spin-polarised): from 2.1 min (144 atoms, 4 k-points) to 15 min (180 atoms, 8 k-points) on 16 vCPUs (AMD EPYC), summing to 4.4 h.", "r²SCAN+U single point (144 atoms, 6 k-points, spin-polarised): 51 min on 16 vCPUs (AMD EPYC).", "PBEsol+U single point, 2 runs (36 atoms, 30 k-points, spin-polarised): 30 to 36 s each on 4 vCPUs (AMD EPYC).", "PBEsol+U single point, 2 runs (36 atoms, spin-polarised): 35 s (128 k-points) and 38 s (126 k-points) on 16 vCPUs (AMD EPYC).", "PBEsol+U search for the lowest filling of the orbitals (36 atoms, 10 k-points, spin-polarised, light settings): 46 s on 16 vCPUs (AMD EPYC).", "PBEsol+U relaxation (36 atoms, 60 k-points, spin-polarised, 9 steps): 42 s on 16 vCPUs (AMD EPYC).", "PBEsol+U single point with band energies, 2 runs (36 atoms, 126 k-points, spin-polarised): 34 s (bands at 27 k-points) and 67 s (bands at 135 k-points) on 16 vCPUs (AMD EPYC).", "PBEsol+U DFPT permittivity and Born charges with their ground state (36 atoms, 72 k-points, 144-point k-mesh for the field's response in a reduced basis, spin-polarised): 21 min on 32 vCPUs (AMD EPYC).", "phono3py and FourPhonon, phonon Boltzmann transport with three-phonon scattering and randomly sampled four-phonon processes, after a fit of force constants to given forces (18 atoms, 390 three-phonon q-points): 4.1 min on 16 vCPUs (AMD EPYC).", "Together these used 97 vCPU-hours."]}}